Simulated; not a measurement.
{"series": "Al(CH3CH(CH2)CH3)3F* (CH3CH(CH2)CH3 is isobutyl, C4H9), on the clean faces of conductors", "what_changes": "the face", "about": "These values are gathered from the members' own records, and the series may have further members that aren't given here. A pair of members is compared in the methods that have both. The methods disagree on it if two put it in opposite orders, each by more than any stated margin, and it's otherwise too close to tell if one is within that margin. Signs are counted likewise. A percentage is null where the mean size is within the margin. Agreement between methods doesn't show that they're right.", "quantities": [{"quantity": "the energy of Al(solid) + 12 CH4(g) + HF(g) → Al(CH3CH(CH2)CH3)3F* + 11 H2(g), in eV", "methods_and_checks": ["Plane-wave PAW DFT. rev-vdW-DF2 made the structures and vibrations, from starts that learned potentials proposed, and r²SCAN+rVV10, optB88-vdW and RPBE are single points on those structures. optB88-vdW is close kin to rev-vdW-DF2, so their agreement shows little, and RPBE has no dispersion, so it binds large fragments too weakly. A star marks what is adsorbed. Each fragment is alone in its cell on a clean face, where a film that grows is crowded and rough. Energies are electronic, with no zero-point energy unless they say so. Against 9 binding energies of H, O and small molecules on Ru, Rh and Ir, derived from measurements, the mean absolute error was 0.33 eV (29% of the mean size) in rev-vdW-DF2, 0.49 (43%) in r²SCAN+rVV10, 0.33 (29%) in optB88-vdW and 0.29 (25%) in RPBE. In rev-vdW-DF2, all of them were too strong. RPBE's error is mostly that of NH₃ and two alkanes, which it binds too weakly or not at all. In rev-vdW-DF2, 7 differences between them of over 0.2 eV (0.61 on average) were 25% off, and 100% had the right sign. So rev-vdW-DF2 missed our pass mark (0.2 eV and 25%, with differences under 50% off and 85% right in sign). Trends between faces are barely tested. No measured case had a halogen, a precursor or a large ligand, or was on Mo or a compound. In all 26 whole reactions that were checked against tabulated enthalpies (of metal halides, carbonyls and RuO₄), all four methods put the way from the gaseous precursor to the film too far uphill, by a mean 1.6 to 1.9 eV a molecule (47% to 57% of the mean size). Their spread doesn't show this error, and how it's shared among the steps is unknown."], "members": [{"member": "Al₃Ta(110)", "rev-vdW-DF2": 4.34, "r²SCAN+rVV10": 5.13, "optB88-vdW": 3.77, "RPBE": 8.02}, {"member": "Al₃Ti(110)", "rev-vdW-DF2": 4.67, "r²SCAN+rVV10": 5.5, "optB88-vdW": 4.1, "RPBE": 8.33}, {"member": "D0₂₃-ZrAl₃(110)", "rev-vdW-DF2": 4.35, "r²SCAN+rVV10": 5.11, "optB88-vdW": 3.8, "RPBE": 7.91}, {"member": "IrAl(110)", "rev-vdW-DF2": 4.67, "r²SCAN+rVV10": 5.27, "optB88-vdW": 4.17, "RPBE": 8.82}, {"member": "RhAl(110)", "rev-vdW-DF2": 4.66, "r²SCAN+rVV10": 5.19, "optB88-vdW": 4.11, "RPBE": 8.96}, {"member": "RuAl(100)", "rev-vdW-DF2": 3.73, "r²SCAN+rVV10": 4.46, "optB88-vdW": 3.15, "RPBE": 7.45}, {"member": "RuAl(110)", "rev-vdW-DF2": 4.51, "r²SCAN+rVV10": 5.08, "optB88-vdW": 3.98, "RPBE": 9.0}, {"member": "γ-TiAl(110)", "rev-vdW-DF2": 4.61, "r²SCAN+rVV10": 5.41, "optB88-vdW": 4.03, "RPBE": 8.19}], "agreement": {"margin": 0.05, "all methods but RPBE": {"on_each_member's_sign": {"agree": 8, "disagree": 0}, "on_each_pair's_order": {"agree": 19, "disagree": 3, "too_close_to_tell": 6}}, "all methods": {"on_each_member's_sign": {"agree": 8, "disagree": 0}, "on_each_pair's_order": {"agree": 16, "disagree": 8, "too_close_to_tell": 4}}, "r²SCAN+rVV10 against rev-vdW-DF2": {"on_each_member's_sign": {"agree": 8, "disagree": 0}, "on_each_pair's_order": {"agree": 20, "disagree": 1, "too_close_to_tell": 7}, "mean_difference": 0.701, "mean_absolute_difference_as_percent_of_the_mean_size": 15.8, "mean_absolute_difference_in_changes_between_members_as_percent_of_their_mean_size": 41.6}, "optB88-vdW against rev-vdW-DF2": {"on_each_member's_sign": {"agree": 8, "disagree": 0}, "on_each_pair's_order": {"agree": 22, "disagree": 0, "too_close_to_tell": 6}, "mean_difference": -0.554, "mean_absolute_difference_as_percent_of_the_mean_size": 12.5, "mean_absolute_difference_in_changes_between_members_as_percent_of_their_mean_size": 9.6}, "RPBE against rev-vdW-DF2": {"on_each_member's_sign": {"agree": 8, "disagree": 0}, "on_each_pair's_order": {"agree": 19, "disagree": 3, "too_close_to_tell": 6}, "mean_difference": 3.89, "mean_absolute_difference_as_percent_of_the_mean_size": 87.6, "mean_absolute_difference_in_changes_between_members_as_percent_of_their_mean_size": 125.5}}}]}